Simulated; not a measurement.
{"formula": "Nb5WMn4", "space_group": "P4/mmm", "property": "optical response and colour of a metal", "method": {"name": "r²SCAN", "program": "dft", "known_error": "In our tests on 21 metals, its reflectance near 633 nm missed the measured one by 4 percentage points in the median, but by 19 to 28 in copper, TiN and AuAl₂, and in an earlier test by 38 in VN."}, "notes": ["The spectrum is that of independent particles, without local fields or spin–orbit coupling. The free electrons' damping isn't calculated, but taken as 0.1 eV. The transitions between bands are smeared by 0.1 eV, and their lifetimes, which would smooth peaks and dips, are left out.", "A reflectance is a flat surface's at normal incidence, and the colour is that of its mirror reflection in daylight. They and ε are means over polarisations. The film is free-standing and has that mean ε, and the sunlight is AM1.5G. The sphere is far smaller than the wavelength, and a value for a range is a mean over photon energy.", "The lowest plasmon is taken as the first energy at which ε₁ rises through zero with an ε₂ under 2, or under 5 if that zero is sharp. The strongest peak of energy loss can lie far higher. Over 8 eV ε₁ often grazes zero, so the plasmon can be many eV wide, and another zero could have counted. Its energy hasn't been tested against measurement."], "structure": {"cell": {"a": 3.089, "c": 15.509}, "sites": [["Nb", "1a", 0, 0, 0], ["Nb", "2g", 0, 0, 0.1958], ["Nb", "2g", 0, 0, 0.3923], ["W", "1d", 0.5, 0.5, 0.5], ["Mn", "2h", 0.5, 0.5, 0.0978], ["Mn", "2h", 0.5, 0.5, 0.2932]], "relaxed_in": "r²SCAN", "starting_structure": "a calculated one from the Alexandria database"}, "values": {"unscreened_plasma_energy_of_free_electrons_eV": 4.87, "least_unscreened_plasma_energy_over_polarisations_eV": 4.28, "polarisation_of_plasmon_and_onset": "across c", "lowest_plasmon_eV": 21.56, "interband_onset_eV": null, "reflectance_percent": {"450 nm": 61, "550 nm": 62, "633 nm": 63, "650 nm": 63}, "permittivity_at_633_nm": {"ε1": 4.6, "ε2": 40}, "interband_ε2": {"0.5 eV": 27, "0.75 eV": 26, "1 eV": 33, "1.25 eV": 35, "1.5 eV": 44, "2 eV": 39, "3 eV": 26, "5 eV": 17}, "colour_CIELAB": {"L*": 83, "a*": 0, "b*": 1, "C*": 1}, "sunlight_absorbed_by_an_opaque_piece_percent": 38, "daylight_through_a_10_nm_film_percent": 11, "width_of_hyperbolic_range_eV": 0.0, "absorption_of_a_small_sphere_in_water_um2_per_um3": {"400 to 700 nm": 8.1, "700 to 1350 nm": 2.8}, "mean_interband_ε2_from_800_to_2500_nm": 33}, "ground_state": {"method": "r²SCAN", "program": "dft", "energy_above_hull_meV_per_atom": 92, "magnetic_order": "none"}, "notes_on_the_results": {"notes": ["The free electrons' plasma energy is 4.87 eV (5.1 across c and 4.3 along c). The plasmon is given for light polarised across c, where the crystal conducts best. That polarisation's ε₁ first rises through zero at 0.77 eV, but with an ε₂ of 32 that is too damped to count as a plasmon. The lowest zero that is sharp, or has little loss, is the plasmon at 21.56 eV.", "Up to 8 eV, the mean ε₂ of the transitions between bands has a local peak of 46 at 1.6 eV. For light polarised across c, the ε₂ of the transitions between bands is already over 1 at 0.3 eV, the lowest energy that is looked at, so no onset is given. A clear window, in which it stays under 1 just above the plasmon, is looked for only where the plasmon lies under 5 eV.", "The absorption of a small sphere of it in water has no strong, clear peak between 0.5 and 5 eV, but rises to 27 μm² per μm³ by 5 eV. The sphere's plasmon needs ε₁ near −3.5 and a small ε₂.", "From 2.32 eV to 2.53 eV, ε₁ is negative for one polarisation and positive for another. But to count as hyperbolic it has to be larger in size than ε₂ in both, and no such range is 0.05 eV wide. Within that stretch it comes nearest at 2.47 eV, where ε is −0.97 + 33i across c and 1.0 + 33i along c."]}, "run_times": {"this_property": ["r²SCAN single point with independent-particle optics (10 atoms, 392 k-points, 167 bands, k·p interpolation between the k-points): 2.1 min on 4 vCPUs (AMD EPYC)."]}}